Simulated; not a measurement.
{"material": "amorphous Ge₃₅Se₃₈Te₂₇", "family": "selector and phase-change alloys", "design": {"base": "Ge", "second": "Se", "second_percent": 38, "third": "Te", "third_percent": 27, "fourth": null, "fourth_percent": 0}, "nominal_atomic_percent": {"Ge": 35.0, "Se": 38.0, "Te": 27.0}, "method": "One cell of this glass, which learned potentials quenched from the melt and DFT then relaxed. One cell's values scatter about the glass's. The melts were cooled under a load, which was chosen to bring six trial glasses near their measured densities. So fast a quench leaves more disorder than a real glass has, and the composition may really crystallise or unmix. VASP then calculated the cells in r²SCAN+rVV10 at one k-point, without spin. A cell counts as relaxed if no force is over 0.15 eV/Å. A learned potential proposes how the ions follow a strain or a field, and directions in which it slides are pinned. That can leave one cell's modulus a fifth too high. The moduli are Voigt's averages, an upper bound. Neighbours are counted within 0.4 Å of the sum of their covalent radii but not across four-membered rings, and their means are over the atoms. The mean bond length averages each kind of bond's median. The formation energy is from the elements' crystals and molecules, whose runs had their own cutoff and k-meshes, with no correction. The electrons' responses are plain r²SCAN's. The spectrum is of independent electrons on a finer mesh, with the empty bands raised by HSE06's shift. Tauc's line is fitted where α is 100,000 to 400,000 per cm. The index is at 1550 nm, from that spectrum alone. The index leaves out the defects' absorption, below the Tauc gap or under 0.25 eV in r²SCAN. A nearly gapless cell's index can be a fifth from the others'.", "check_against_measurements": {"summary": "Against measurements on chalcogenide films and glasses, this method's mean error, and its root-mean-square error in a change, were: density 3% low and 4% (32 cases, and 1 with no value); Young's modulus 14% low and 20% (32 cases); index 7% high and 11% (18 cases); dielectric constant κ 4% high and 24% (8 cases, and 2 with no value); Tauc gap 22% low and 29% (27 cases). Over amorphous materials of all sorts, they were 1% high and 2% for 50 bond lengths, and 1% high and 13% for 53 coordination numbers. Between like materials the Tauc gap did no better than predicting no change. There were too few cases to judge dielectric constant κ. No formation energy or thermal conductivity was compared.", "properties": {"density": {"bar": "met", "least_change_taken_as_resolved": "10%"}, "Young's modulus": {"bar": "missed, with an error in a change of 20%, against a bar of 13% and 44% for predicting no change", "least_change_taken_as_resolved": "22%"}, "refractive index": {"bar": "missed, with an error in a change of 11%, against a bar of 3.5% and 22% for predicting no change", "least_change_taken_as_resolved": "13%"}, "mean bond length": {"bar": "missed, with an error in a change of 2.7% among films, against a bar of 2% and 22% for predicting no change", "least_change_taken_as_resolved": "4%"}, "mean coordination number": {"bar": "missed, with an error in a change of 13% (15% among films), against a bar of 10% and 69% for predicting no change", "least_change_taken_as_resolved": "17%"}}, "failed": {"Tauc gap, between like materials": "an error in a change of 29%, against a bar of 9% and 24% for predicting no change"}}, "atoms_in_the_cell": {"Ge": 35, "Se": 38, "Te": 27}, "density_g_per_cm3": 4.609, "youngs_modulus_gpa": 18.627, "mean_coordination": 2.7, "mean_bond_length_angstrom": 2.496, "formation_energy_ev_per_atom": -0.098, "bulk_modulus_gpa": 13.501, "shear_modulus_gpa": 7.333, "failures": [], "structure_from_the_learned_potential": {"cubic_cell_side_angstrom": 14.72, "positions_angstrom": {"Ge": [[6.381, 13.202, 14.266], [9.528, 3.458, 13.354], [12.919, 10.781, 14.082], [12.092, 7.541, 6.391], [6.908, 9.912, 11.718], [5.321, 4.956, 8.667], [0.348, 0.525, 3.3], [9.251, 4.772, 1.905], [3.838, 8.605, 1.434], [5.1, 10.984, 2.926], [2.912, 6.643, 7.957], [13.213, 5.088, 13.225], [10.005, 12.238, 6.445], [9.655, 9.771, 13.027], [11.764, 4.125, 10.252], [0.775, 8.38, 6.73], [1.989, 13.603, 9.051], [4.107, 0.68, 2.645], [9.695, 0.916, 10.02], [13.056, 0.662, 8.064], [7.415, 8.15, 8.653], [4.784, 0.346, 14.065], [7.046, 10.832, 5.985], [1.063, 2.743, 0.035], [1.786, 0.74, 13.491], [5.851, 4.351, 14.532], [9.96, 12.747, 0.197], [0.025, 7.869, 3.024], [2.003, 6.509, 14.643], [12.589, 12.715, 2.545], [12.484, 14.591, 5.731], [11.073, 6.558, 3.711], [3.163, 0.766, 6.196], [0.582, 12.23, 11.783], [6.941, 1.418, 8.376]], "Se": [[2.792, 12.501, 10.995], [4.803, 11.35, 5.24], [10.154, 14.674, 5.786], [6.805, 8.471, 6.395], [1.231, 9.269, 4.604], [7.33, 3.634, 12.644], [9.889, 4.561, 4.197], [6.977, 5.28, 1.804], [11.937, 9.079, 12.692], [4.619, 5.773, 6.559], [3.498, 5.679, 10.02], [9.848, 2.725, 0.864], [0.555, 10.986, 13.795], [13.402, 9.154, 7.513], [2.842, 13.944, 0.274], [2.948, 10.755, 1.903], [14.354, 13.928, 1.439], [7.68, 12.291, 7.754], [8.476, 14.175, 13.72], [8.012, 8.065, 12.779], [3.709, 1.336, 12.171], [0.832, 6.021, 7.018], [2.593, 8.992, 8.105], [2.529, 6.719, 2.295], [8.621, 11.497, 4.386], [14.043, 4.483, 11.105], [13.184, 1.586, 4.241], [11.844, 12.805, 13.471], [3.685, 8.025, 13.866], [10.449, 13.734, 2.284], [4.013, 13.995, 7.902], [7.416, 5.838, 9.315], [4.969, 2.628, 8.913], [5.69, 9.348, 9.8], [5.645, 1.905, 0.926], [5.998, 8.837, 2.366], [9.062, 10.584, 0.454], [13.314, 6.212, 4.702]], "Te": [[14.405, 14.678, 12.185], [13.24, 3.145, 0.27], [0.734, 1.249, 9.377], [11.526, 13.834, 9.511], [9.944, 8.653, 9.255], [12.663, 10.183, 1.855], [2.011, 13.718, 4.632], [6.415, 13.125, 2.163], [0.293, 12.045, 7.851], [1.858, 2.583, 2.562], [1.437, 2.515, 6.942], [13.16, 12.195, 4.988], [13.87, 10.884, 10.134], [9.17, 2.741, 8.269], [14.334, 7.311, 14.084], [8.997, 11.327, 11.047], [2.573, 4.334, 13.441], [5.114, 2.033, 4.974], [5.228, 11.082, 13.317], [10.684, 5.758, 12.761], [10.396, 8.743, 4.905], [10.793, 6.148, 8.175], [6.717, 14.619, 6.208], [7.334, 14.664, 10.481], [10.832, 6.729, 1.164], [12.649, 3.213, 7.795], [11.041, 1.721, 12.102]]}}, "structure_relaxed_by_dft": {"cubic_cell_side_angstrom": 14.794, "positions_angstrom": {"Ge": [[6.489, 13.253, 14.364], [9.628, 3.318, 13.361], [13.013, 10.812, 14.067], [12.102, 7.626, 6.532], [6.968, 10.019, 11.739], [5.277, 5.061, 8.709], [0.248, 0.555, 3.373], [9.44, 4.749, 1.838], [3.83, 8.63, 1.389], [5.085, 11.036, 2.898], [2.793, 6.8, 8.198], [13.322, 5.017, 13.282], [9.923, 12.291, 6.307], [9.75, 9.846, 13.002], [11.83, 3.923, 10.367], [0.663, 8.495, 6.911], [2.053, 13.939, 9.219], [4.082, 0.731, 2.771], [9.741, 0.764, 9.803], [13.46, 0.378, 8.128], [7.446, 8.183, 8.639], [4.957, 0.379, 14.228], [6.961, 10.872, 5.944], [1.137, 2.723, 0.107], [1.936, 0.709, 13.707], [5.951, 4.28, 14.557], [10.096, 12.797, 0.117], [14.741, 7.845, 3.184], [1.999, 6.513, 14.617], [12.708, 12.768, 2.54], [12.356, 14.755, 5.836], [11.151, 6.568, 3.769], [3.034, 0.915, 6.35], [0.657, 12.329, 11.814], [6.95, 1.542, 8.346]], "Se": [[2.861, 12.596, 11.029], [4.715, 11.37, 5.2], [9.989, 14.645, 5.503], [6.678, 8.529, 6.433], [1.316, 9.106, 4.726], [7.392, 3.463, 12.711], [9.95, 4.542, 4.167], [7.212, 5.413, 1.522], [12.021, 9.116, 12.667], [4.361, 5.868, 6.672], [3.592, 5.867, 10.211], [9.965, 2.656, 0.832], [0.575, 11.013, 13.795], [13.354, 9.477, 7.362], [3.04, 14.007, 0.402], [2.937, 10.776, 1.874], [14.506, 13.987, 1.478], [7.609, 12.376, 7.655], [8.566, 14.226, 13.759], [8.084, 8.158, 12.779], [3.811, 1.309, 12.326], [0.622, 6.177, 7.461], [2.487, 9.167, 8.271], [2.492, 6.751, 2.198], [8.51, 11.332, 4.262], [14.129, 4.27, 11.194], [13.125, 1.616, 4.178], [11.948, 12.826, 13.406], [3.682, 8.057, 13.883], [10.56, 13.783, 2.194], [4.049, 14.169, 7.917], [7.472, 5.824, 9.133], [4.965, 2.732, 8.989], [5.751, 9.4, 9.83], [5.706, 1.943, 1.093], [5.987, 8.889, 2.332], [9.215, 10.625, 0.386], [13.351, 6.245, 4.875]], "Te": [[14.616, 14.768, 12.401], [13.392, 3.147, 0.353], [1.003, 1.479, 9.931], [11.461, 13.696, 9.323], [9.965, 8.723, 9.282], [12.835, 10.245, 1.79], [1.924, 13.891, 4.764], [6.487, 13.137, 2.188], [0.355, 12.374, 7.905], [1.87, 2.572, 2.662], [1.225, 2.51, 7.236], [13.178, 12.354, 5.001], [14.006, 11.071, 10.107], [9.302, 2.703, 8.11], [14.414, 7.312, 14.046], [9.035, 11.468, 11.079], [2.624, 4.293, 13.509], [5.019, 2.189, 5.103], [5.277, 11.18, 13.349], [10.762, 5.67, 12.904], [10.351, 8.709, 5.008], [11.044, 6.239, 8.452], [6.592, 0.027, 6.143], [7.323, 14.76, 10.382], [11.091, 6.683, 1.183], [12.532, 2.968, 7.941], [11.067, 1.57, 11.967]]}}, "run_times": ["melt and quench on a learned NEP in LAMMPS, and an anneal on PET-MAD-S 1.6, 6 runs (100 atoms): 723 to 1,490 s each on 4 vCPUs (AMD EPYC, Intel Xeon).", "r²SCAN+rVV10 relaxation in VASP, 6 runs (100 atoms): 671 to 1,259 s each on 16 vCPUs (AMD EPYC, Intel Xeon).", "r²SCAN response to a field in VASP, 4 runs (100 atoms): 1,283 to 2,781 s each on 16 vCPUs (AMD EPYC, Intel Xeon).", "r²SCAN+rVV10 force constants in VASP, 4 runs (100 atoms): 403 to 584 s each on 16 vCPUs (AMD EPYC, Intel Xeon).", "r²SCAN+rVV10 elastic constants in VASP, 6 runs (100 atoms): 819 to 1,271 s each on 16 vCPUs (AMD EPYC, Intel Xeon).", "HSE06 levels in VASP, 4 runs (100 atoms): 151 to 244 s each on 16 vCPUs (AMD EPYC, Intel Xeon).", "r²SCAN optical spectrum in VASP, 4 runs (100 atoms): 420 to 818 s each on 16 vCPUs (AMD EPYC, Intel Xeon)."]}